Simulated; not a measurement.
{"formula": "LiSnS2", "space_group": "R-3m", "property": "electric field gradients and quadrupole couplings", "method": {"name": "r²SCAN", "program": "dft", "known_error": "In our tests on 74 crystals, 83 quadrupole couplings of various elements lay typically 10% from the measured ones, and within 25% four times in five, though small ones can be far off."}, "notes": ["The gradients are for atoms at rest. Vzz is the tensor's principal value of largest size. A coupling is the size of eQVzz/h, for the isotope's tabulated quadrupole moment Q (Stone, IAEA, INDC(NDS)-0833, 2021).", "Spin–orbit coupling is left out, which can move the gradients at and beside Sn. In our tests it moved some heavy elements' by next to nothing, and Bi's in Bi₂Se₃ by over half.", "The remaining notes are on the crystal's structure and ground state.", "A real form can lie above another if it is made at high pressure or temperature. DFT can also misrank two forms, as r²SCAN puts rutile above anatase, and hcp Co above bcc."], "caution": "Some of these results are doubtful; see the notes after them.", "structure": {"cell": {"a": 3.785, "c": 18.804}, "sites": [["Li", "3a", 0, 0, 0], ["Sn", "3b", 0, 0, 0.5], ["S", "6c", 0, 0, 0.2521]], "relaxed_in": "r²SCAN", "starting_structure": "a calculated one from the Materials Project"}, "values": {"sites": {"Li": {"Vzz_1e21_V_per_m2": 0.0}, "Sn": {"Vzz_1e21_V_per_m2": 0.76, "asymmetry": 0.0}, "S": {"Vzz_1e21_V_per_m2": 1.52, "asymmetry": 0.0, "isotope": "33S", "quadrupole_coupling_size_MHz": 2.55, "highest_NQR_line_MHz": 1.28}}}, "ground_state": {"method": "r²SCAN", "program": "dft", "energy_above_hull_meV_per_atom": 97, "magnetic_order": "none"}, "notes_on_the_results": {"notes": ["At Li, Vzz is under 0.005 in size, and is counted as zero.", "At Sn and S, a coarser mesh of k-points may change the gradient by up to a quarter, or by 0.04 × 10²¹ V/m² where it is small.", "The remaining notes are on the crystal's structure and ground state.", "Another structure of this formula, one from Alexandria in space group I-42m, lies 33 meV per atom below the crystal."]}, "run_times": {"this_property": ["r²SCAN single point with electric field gradients (4 atoms, 13,500 k-points): 12 s on 16 vCPUs (AMD EPYC).", "r²SCAN single point with electric field gradients (4 atoms, 5,324 k-points): 14 s on 4 vCPUs (AMD EPYC).", "Together these used 4.1 vCPU-minutes."]}}